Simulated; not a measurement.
{"formula": "Ag3(SO4)Cl", "space_group": "P-43m", "property": "band gap", "method": {"name": "HSE06, without phonons or spin–orbit coupling, but for the values that name the coupling", "program": "dft", "known_error": "In our tests on 80 compounds of Cu or Ag, HSE06 missed the measured gap by 0.35 eV on average, and was usually too narrow."}, "notes": ["HSE06's band edges were sought on its k-mesh, at points where the ground state's bands lie at or near their edges, and where its own levels pointed to a narrower gap. So a place that symmetry doesn't fix is usually taken from those bands, and is only rough.", "Coordinates of k are in the reciprocal axes of the conventional cell."], "structure": {"cell": {"a": 5.192}, "sites": [["Ag", "3c", 0, 0.5, 0.5], ["S", "1a", 0, 0, 0], ["Cl", "1b", 0.5, 0.5, 0.5], ["O", "4e", 0.1656, 0.1656, 0.1656]], "relaxed_in": "r²SCAN", "starting_structure": "a calculated one, made by putting other elements into a structure from the Materials Project or the Crystallography Open Database and relaxing it with the learned potential PET-OMat"}, "values": {"band_gap_eV": 2.84, "gap_type": "indirect", "valence_top_at": "M", "conduction_bottom_at": "Γ", "least_direct_gap_eV": 4.37, "least_direct_gap_at": "near k = (0.07, 0, 0)", "band_gap_with_spin_orbit_eV": 2.77}, "ground_state": {"method": "r²SCAN", "program": "dft", "energy_above_hull_meV_per_atom": 34, "band_gap_eV": 1.67, "magnetic_order": "none"}, "notes_on_the_results": {"notes": ["The gap with spin–orbit coupling is HSE06's, less the 0.07 eV that the coupling takes from the gap in r²SCAN on this structure."]}, "run_times": {"this_property": ["HSE06 single point with band energies (9 atoms, 54 k-points, bands at 2 k-points): 15 s on 16 vCPUs (Intel Xeon).", "r²SCAN+SOC single point with band energies (9 atoms, 54 k-points, with a search for the band edges over many further k-points): 18 s on 16 vCPUs (Intel Xeon).", "Together these used 8.8 vCPU-minutes.", "Of these, the runs added for a study of the band edges with spin–orbit coupling (methods run: r²SCAN+SOC) used 4.8 vCPU-minutes.", "A calculation may also rest on runs that weren't added for it."]}}